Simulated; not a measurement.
{"formula": "Ca2AlGeP", "space_group": "P2_1/m", "property": "spin–orbit splittings at the band edges", "method": {"name": "r²SCAN with spin–orbit coupling", "program": "dft", "known_error": "In our tests on 11 semiconductors with no atom heavier than tellurium, r²SCAN's split-off energies were typically 5% under the measured ones (in Carrier and Wei, arXiv:cond-mat/0403409), while its gaps are usually too narrow, and its spin splittings have had only one test against measurement (Sakano et al., arXiv:1205.3005)."}, "notes": ["The bands, and so the gap, were made self-consistent with spin–orbit coupling, with no atom moved.", "The crystal has an inversion, which with time reversal keeps every level twofold, so no band's spins are split."], "caution": "The crystal's structure or ground state is in some doubt; see the notes after the results.", "values": {"r²SCAN_gap_without_the_coupling_eV": 0.27, "r²SCAN_gap_with_the_coupling_eV": 0.26, "valence_top_at": "Γ", "conduction_bottom_at": "Γ", "valence_spin_splitting_meV": 0, "valence_spin_splitting_coefficient_α_eV_Å": 0, "conduction_spin_splitting_meV": 0, "conduction_spin_splitting_coefficient_α_eV_Å": 0}, "structure": {"cell": {"a": 6.63, "b": 4.219, "c": 8.521, "beta": 94.52}, "sites": [["Ca", "2e", 0.1444, 0.25, 0.3533], ["Ca", "2e", 0.2387, 0.25, 0.915], ["Al", "2e", 0.5215, 0.25, 0.636], ["Ge", "2e", 0.699, 0.25, 0.3742], ["P", "2e", 0.7692, 0.25, 0.8594]], "relaxed_in": "r²SCAN", "starting_structure": "a calculated one from the Alexandria database"}, "ground_state": {"method": "r²SCAN", "program": "dft", "energy_above_hull_meV_per_atom": 36, "magnetic_order": "none"}, "notes_on_the_results": {"notes": ["Without the coupling, neither edge is a threefold level that lies clear of the other bands, so no split-off energy is given.", "The remaining notes are on the crystal's structure and ground state.", "In r²SCAN, a gap as narrow as this crystal's is often half the real one, or less."]}, "run_times": {"this_property": ["r²SCAN+SOC single point with band energies (10 atoms, 72 k-points, with a search for the band edges over many further k-points): 15 s on 16 vCPUs (AMD EPYC)."]}}